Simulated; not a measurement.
{"formula": "Ca2PbTeO6", "space_group": "R3", "property": "effective masses", "method": {"name": "r²SCAN without spin–orbit coupling or phonons, as the bare bands' conductivity masses, averaged over each edge's carriers at 300 K", "program": "The DFT code and BoltzTraP2 26.3.1"}, "notes": ["A carrier's mass is the harmonic mean over directions.", "The distance to the next band is the least at one k-point, among the states within 0.1 eV of the edge.", "Spin–orbit coupling on its heavy atoms can change the masses markedly.", "Coordinates of k are in the reciprocal axes of the conventional cell.", "The remaining notes are on the crystal's structure and ground state.", "The gap in r²SCAN is typically 20 to 30% too narrow, by our tests.", "With spin–orbit coupling a gap in r²SCAN is usually too narrow, so it needn't be nearer the real one than the gap without."], "caution": "Some of these results are doubtful; see the notes after them.", "values": {"electron_mass_mₑ": 0.92, "electron_masses_by_direction_mₑ": {"in the ab plane": 0.93, "along c": 0.9}, "electron_density_of_states_mass_mₑ": 1.3, "effective_density_of_conduction_states_at_300_K_per_cm3": 3.7e+19, "conduction_bottom_at": "zone-boundary point k = (0, 0, 1.5)", "distance_to_the_next_conduction_band_eV": 1.38, "hole_mass_mₑ": 3.5, "hole_masses_by_direction_mₑ": {"in the ab plane": 5.4, "along c": 2.0}, "hole_density_of_states_mass_mₑ": 10, "effective_density_of_valence_states_at_300_K_per_cm3": 8.4e+20, "valence_top_at": "near k = (0.01, 0.37, 1.28)", "distance_to_the_next_valence_band_eV": 0.78}, "structure": {"cell": {"a": 5.749, "c": 15.561}, "sites": [["Ca", "3a", 0, 0, 0], ["Ca", "3a", 0, 0, 0.4813], ["Pb", "3a", 0, 0, 0.2169], ["Te", "3a", 0, 0, 0.6884], ["O", "9b", 0.0066, 0.738, 0.6077], ["O", "9b", 0.0128, 0.2924, 0.7516]], "relaxed_in": "r²SCAN", "starting_structure": "a calculated one from the Alexandria database"}, "ground_state": {"method": "r²SCAN", "program": "dft", "energy_above_hull_meV_per_atom": 71, "magnetic_order": "none"}, "notes_on_the_results": {"notes": ["HSE06 puts the valence top at zone-boundary point k = (0, 0.5, 1), so the holes' masses may differ from these."], "on_the_method": {"known_error": "We have no test on bands as narrow as its holes', whose masses depend strongly on the functional, and whose real carriers often hop as small polarons."}}, "run_times": {"this_property": ["r²SCAN single point with band energies, 2 runs (10 atoms, 4×4×4 k-mesh): 9 s (bands at 1 k-point) and 20 s (bands at 60 k-points) on 4 vCPUs (Intel Xeon).", "r²SCAN single point with band energies, 4 runs (10 atoms, 4×4×4 k-mesh): from 11 s (bands at 271 k-points) to 26 s (bands at 320 k-points) on 16 vCPUs (Intel Xeon), summing to 65 s.", "BoltzTraP2, band interpolation and Boltzmann transport (10 atoms, 2 bands, 578 irreducible k-points): 6 s on 4 vCPUs (Intel Xeon).", "Together these used 20 vCPU-minutes."]}}